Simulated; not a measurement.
{"formula": "Ca6Al2Sb", "space_group": "Immm", "property": "plasma frequency and Fermi velocity", "method": {"name": "r²SCAN", "program": "The DFT code and BoltzTraP2 26.3.1", "known_error": "In our tests on 28 metals, its plasma frequencies missed the measured ones by 13% in the median and were mostly too high, most of all in the magnets Fe and FeSn, at 1.7 and 2.6 times the measured."}, "notes": ["BoltzTraP2 interpolated the bands from 1166 irreducible k-points. The sums over the Fermi surface are at 300 K, without spin–orbit coupling. The plasma frequency is Drude's, unscreened. All electrons are taken to have one mean free path λ, which isn't calculated. Correlations that make electrons heavier are left out."], "structure": {"cell": {"a": 10.056, "b": 10.217, "c": 11.197}, "sites": [["Ca", "8l", 0, 0.2907, 0.2418], ["Ca", "8m", 0.2065, 0, 0.1721], ["Ca", "8n", 0.2679, 0.318, 0], ["Al", "4g", 0, 0.1349, 0], ["Al", "4i", 0, 0, 0.3857], ["Sb", "2b", 0, 0.5, 0.5], ["Sb", "2d", 0.5, 0, 0.5]], "relaxed_in": "r²SCAN", "starting_structure": "a calculated one from the Alexandria database"}, "values": {"plasma_frequency_eV": 1.79, "rms_fermi_velocity_1e5_m_per_s": 2.57, "resistivity_times_mean_free_path_1e-16_ohm_m2": 44.3, "lowest_plasma_frequency_eV": 1.42, "highest_plasma_frequency_eV": 2.13, "resistivity_times_mean_free_path_along_best_axis_1e-16_ohm_m2": 35.7, "resistivity_times_mean_free_path_along_worst_axis_1e-16_ohm_m2": 57.6}, "ground_state": {"method": "r²SCAN", "program": "dft", "energy_above_hull_meV_per_atom": 96, "magnetic_order": "none"}, "notes_on_the_results": {"notes": ["The plasma frequency is 2.13 eV along b, 1.76 along c and 1.42 along a, with a root mean square of 1.79. On their own k-mesh, these sums have 0.59 states per eV and atom at the Fermi level.", "The resistivity times λ is 35.7 × 10⁻¹⁶ Ω m² along b, 44.7 along c and 57.6 along a, with a harmonic mean of 44.3."]}, "run_times": {"this_property": ["r²SCAN single point with band energies, 9 runs (18 atoms, 96 k-points): from 12 s (bands at 27 k-points) to 2.4 min (bands at 1,166 k-points) on 16 vCPUs, summing to 7.7 min.", "BoltzTraP2, band interpolation and Boltzmann transport, 5 runs (18 atoms, 8 bands): from 2 s (27 irreducible k-points) to 8 s (1,166 irreducible k-points) on 4 vCPUs (AMD EPYC), summing to 17 s.", "Together these used 2.1 vCPU-hours."]}}